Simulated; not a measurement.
{"formula": "Y2Zn2GeSi", "space_group": "Pmmn", "property": "Bader charges", "method": {"name": "r²SCAN, with Bader's analysis of the density", "program": "our DFT code", "known_error": "In our tests on over 100 crystals, our DFT code's and VASP's mean charges of an element differed by 0.01 e in the median, and by about 0.3 e at most, in perchlorates, where our DFT code's match a calculation with all the electrons."}, "notes": ["Sites are numbered by element in the order of the structure's list, and are given only where an element's atoms differ by 0.05 e or more.", "A Bader charge is not an oxidation state: in a salt it's usually smaller, and in an alloy it also counts how the atoms share the space.", "Our own script averages the atoms' charges, and gives any maximum of the density on a bond between two like atoms of a non-metal or metalloid to those atoms.", "Electrons between the atoms, as in an electride, count as an atom's unless the density has a maximum there."], "values": {"mean_charges_e": {"Y": 1.67, "Zn": -0.51, "Ge": -1.24, "Si": -1.09}, "charges_of_unlike_sites_e": {"Zn1": -0.55, "Zn2": -0.47}, "mean_basin_volumes_Å3": {"Y": 16.4, "Zn": 18.6, "Ge": 25.4, "Si": 23.9}}, "structure": {"origin_choice": 2, "cell": {"a": 4.108, "b": 8.148, "c": 7.121}, "sites": [["Y", "4e", 0.25, 0.5008, 0.2476], ["Zn", "2a", 0.25, 0.25, 0.9214], ["Zn", "2b", 0.25, 0.75, 0.5883], ["Ge", "2a", 0.25, 0.25, 0.5839], ["Si", "2b", 0.25, 0.75, 0.9174]], "relaxed_in": "r²SCAN", "starting_structure": "a calculated one, made by putting other elements into a structure from the Materials Project or the Crystallography Open Database and relaxing it with the learned potential PET-OMat"}, "ground_state": {"method": "r²SCAN", "program": "our DFT code", "energy_above_hull_meV_per_atom": 19, "magnetic_order": "none"}, "run_times": {"this_property": ["Our DFT code, r²SCAN single point with Bader charges (12 atoms, 360 k-points): 37 s on 4 vCPUs (AMD EPYC)."]}}